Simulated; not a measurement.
{"formula": "NdOs2Si2", "space_group": "I4/mmm", "property": "surface energy and work function", "of": {"face": "(1 0 1)", "termination": "half a plane of Nd, with Os at 0.97 Å beneath it as cut"}, "method": {"name": "r²SCAN on a slab", "program": "our DFT code", "known_error": "In our r²SCAN tests, work functions were 0.2 eV too low on average and up to 0.7 (37 faces of 16 crystals), and five elements' mean surface energies within 21% of measurement; compounds' are untested."}, "notes": ["The surface stress is rough: in our test on one face of a metal, it went from 0.8 to 1.9 N/m with the mesh and the thickness.", "The cut leaves half of one plane on each side, and a face that ends in a whole plane can have very different values.", "The cut breaks 17.8 Nd–Os (3.24 Å), 17.8 Nd–Si (3.25 Å), 8.9 Os–Os (2.97 Å) and 8.9 Os–Si (2.39 Å) bonds per nm², for the two new faces together.", "The slab is bare and stoichiometric. A learned potential (PET-OMat) chose its cut and starting positions, from which r²SCAN relaxed it. A reconstruction may have been missed, and no other thickness was tried.", "The values leave out spin–orbit coupling.", "The remaining notes are on the crystal's structure and ground state.", "Nd is calculated as trivalent, with its 4f electrons held in the core, so their moment and levels are left out. Its PAW file is pslibrary's, regenerated with an added f projector that was set by agreement with VASP.", "The ground state's values with spin–orbit coupling are our DFT code's without it, plus the changes that VASP finds in r²SCAN, since our DFT code can't add it with our PAW files that hold 4f electrons in the core."], "structure": {"cell": {"a": 4.201, "c": 9.852}, "sites": [["Nd", "2a", 0, 0, 0], ["Os", "4d", 0, 0.5, 0.25], ["Si", "4e", 0, 0, 0.3658]], "relaxed_in": "r²SCAN", "starting_structure": "a calculated one from the Materials Project", "slab": {"atoms": 40, "thickness_A": 15.5, "surface_cell": {"a": 5.75, "b": 8.27, "gamma": 108.9}}}, "values": {"surface_energy_J_per_m2": 2.51, "work_function_eV": 3.35, "tensile_surface_stress_averaged_over_directions_N_per_m": 1.5, "outer_atoms_move_out_from_slab_middle_A": {"Nd": -0.25}}, "ground_state": {"method": "r²SCAN", "program": "our DFT code", "energy_above_hull_meV_per_atom": 0, "magnetic_order_without_4f_moments": "none"}, "notes_on_the_results": {"notes": ["Another cut of this face gives 2.42 J/m²."]}, "run_times": {"this_property": ["The learned potential PET-OMat, first guess at the structure, which DFT may not use (5 atoms): 11 s on 4 vCPUs (AMD EPYC).", "The learned potential PET-OMat, screening and relaxations of candidate slabs, 3 runs (at most 112 atoms): from 30 s (1 face) to 96 s (12 faces) on 16 vCPUs (AMD EPYC), summing to 2.7 min.", "Our DFT code, r²SCAN relaxation in a fixed cell, 5 runs (cell with vacuum): from 19 s (15 atoms, 81 k-points, 5 steps) to 76 s (40 atoms, 35 k-points, 5 steps) on 16 vCPUs (AMD EPYC), summing to 3.6 min.", "Our DFT code, r²SCAN single point, 4 runs: from 32 s to 59 s (both of those: 5 atoms, 2,366 k-points) on 4 vCPUs (AMD EPYC), summing to 3.0 min.", "Our DFT code, r²SCAN single point, 6 runs: from 21 s (10 atoms, 1,400 k-points) to 77 s (40 atoms, 70 k-points, cell with vacuum) on 16 vCPUs (AMD EPYC), summing to 4.7 min.", "Together these used 3.2 vCPU-hours.", "These runs were for 5 cuts of its faces together."]}}